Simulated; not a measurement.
{"formula": "KMnF4", "space_group": "P2_1/c", "property": "magnetocrystalline anisotropy and orbital moments", "method": {"name": "r²SCAN with spin–orbit coupling, in the projected form, by second variation, without the spins' canting", "program": "dft", "known_error": "Our tests hardly cover such a crystal, and so don't give its error. r²SCAN has no unique form for spins that can tilt. On 60 random magnets with small cells, in the DFT code but with older PAW data and coarser k-meshes, the spin–orbit part in its multicollinear form, which we trust less, differed from the projected form's by a median of 21%, and had the other sign for 6."}, "notes": ["These values belong to the calculated collinear order, which may well not be the real one, and another order would have others.", "The anisotropy is for 0 K, and includes the dipolar energy. We haven't tested the orbital moments against measurements.", "An element's sites are numbered as they come in the structure.", "The remaining notes are on the crystal's structure and ground state.", "In our tests on five chlorides and bromides, the gap in r²SCAN with a U was up to 1.5 eV too narrow. We have tested no fluoride, whose gap may be several eV too narrow.", "r²SCAN+U can choose the wrong magnetic order, or give one to a crystal that really has none."], "caution": "Some of these results are doubtful; see the notes after them.", "values": {"anisotropy_constant_MJ_per_m3": 0.017, "anisotropy_energy_meV_per_magnetic_atom": 0.0089, "hard_axis": "[1 0 0.10]", "direction_is_clear_of_the_known_error": false, "spin_magnetisation_T": 0.55, "orbital_moments_μB": {"spins along [−0.16 0 1]": {"Mn1": -0.023, "Mn2": -0.006}, "spins along b": {"Mn1": -0.007, "Mn2": -0.021}}}, "structure": {"cell": {"a": 5.753, "b": 7.673, "c": 7.731, "beta": 90.62}, "sites": [["K", "4e", 0.4867, 0.1932, 0.2466], ["Mn", "2a", 0, 0, 0], ["Mn", "2c", 0, 0, 0.5], ["F", "4e", 0.0978, 0.5205, 0.2332], ["F", "4e", 0.1214, 0.2305, 0.0018], ["F", "4e", 0.2907, 0.5624, 0.9338], ["F", "4e", 0.2896, 0.5785, 0.5555]], "relaxed_in": "r²SCAN+U (U = 1.7 eV on Mn)", "starting_structure": "a measured one from the Crystallography Open Database"}, "ground_state": {"method": "r²SCAN+U", "program": "dft", "energy_above_hull_meV_per_atom": 0, "magnetic_order": "ferromagnetic", "kind_of_order_is_decided_in_this_method": false}, "notes_on_the_results": {"notes": ["These values may be far off, even in sign, since it is an insulator whose Mn has 4 of one spin's d orbitals, and none of the other's, over 80% full.", "Spin–orbit coupling is added to the collinear state by second variation. In r²SCAN the spin moments within atomic spheres are Mn1 3.23, Mn2 3.23, F1 0.05, F2 0.05, F3 0.03 μB. This calculation leaves out the U, so its moments and gap differ from the ground state's. Without spin–orbit coupling, and on a rough k-mesh, the gap is about 1.6 eV.", "The easiest direction comes out as [−0.16 0 1]. Spins along b cost 0.009 meV per magnetic atom more, and along [1 0 0.10], the hardest, 0.429. The barrier between the first two is K = 0.017 MJ/m³, to within about 0.001 from the k-points and their smearing. K is less than semilocal functionals usually miss by in an insulator, so which direction is easier isn't settled.", "In meV per magnetic atom, the energy along b less that along [−0.16 0 1] is made of +0.0094 from spin–orbit coupling in second variation and −0.0005 from the dipolar fields between the atoms (without a sample's shape). Half the change in each element's spin–orbit energy is K +0.0001, Mn +0.0112, F −0.0018. That splits what two elements cause together equally between them, and would add up to the first part if second order were exact.", "Orbital moments are means over a site's atoms, projected on orthogonalised (Löwdin) atomic orbitals, in second variation, and positive where parallel to the atom's spin.", "The anisotropy field 2|K|/M would be 0.077 T and the hardness 0.27, but no field, magnetic hardness or energy product is given as a value, since K's sign isn't settled.", "The dipolar part is summed over the spin density of the run without spin–orbit coupling. It leaves out each atom's field on itself, taking an atom to be all the points that lie nearest to it. With touching spheres as the atoms, it would be −0.0015 meV per magnetic atom, in place of −0.0005.", "In its projected form, r²SCAN sees the spin density only along the direction that is being tested, so a tilt of the spins away from that direction has no exchange field. Symmetry lets the spins cant when they lie along some of these directions. The projected form leaves out the energy of that canting, which can exceed the whole anisotropy, and reverse its sign. Second variation in the multicollinear form, which includes canting but can also give an ion a false anisotropy, above all one of spin ½, would make the whole energy along b less that along [−0.16 0 1] +0.0107 meV per magnetic atom, in place of +0.0089.", "The finest k-mesh has 288 points, with a smearing of 0.05 eV. The directions are compared by their free energies at that smearing. The PAW data and the cutoff, of 627 eV, are the defaults of the DFT code.", "The remaining notes are on the crystal's structure and ground state.", "The magnetic order is undecided, since the lowest states are too close to rank with confidence."]}, "run_times": {"this_property": ["r²SCAN single point (24 atoms, 36 k-points, spin-polarised): 95 s on 4 vCPUs (Intel Xeon).", "NumPy and SciPy, dipolar sum over the spin density: 62 s on 4 vCPUs (Intel Xeon).", "r²SCAN single point with force-theorem magnetic anisotropy, continued from the converged state, 2 runs (24 atoms, 36 k-points, 288-point k-mesh for the non-self-consistent bands, spin-polarised): 16 to 25 min each on 4 vCPUs (Intel Xeon).", "Together these used 2.9 vCPU-hours."]}}